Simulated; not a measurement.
{"material": "P6₃/mcm Zr₅Si₃(10-10) on P4/mmm TiAl(110)", "family": "joints between two conductors", "design": {"substrate": "TiAl", "film": "Zr5Si3", "fit": 1}, "method": "One abrupt interface between two stoichiometric slabs in vacuum, at 0 K, with the film strained to the substrate. Indices are on the axes of each space group's standard setting. Each crystal was relaxed beforehand in r²SCAN+rVV10 in VASP. The learned potential PET-MAD ranked its faces and endings, and with D3 chose the arrangement, and but for magnetic metals and some other magnets set the film's thinning and inner displacements and each slab's far face, which DFT holds as they are. r²SCAN+rVV10 in our DFT code (PAW, 480 eV, dipole correction) relaxed up to 6 Å on each side of the interface, and the same atoms of each slab alone, for up to three pairs of endings. The values are those of the pair with the highest work of separation less the cost of its two cuts, which is the potential's less what the bare slabs gain in DFT.", "check_against_measurements": {"summary": "The works were compared with published values for 30 pairs. The 6 pairs of solid elements, whose values rest on estimated surface energies, were 0.27 J/m² off (root mean square), but the 24 of a metal on a carbide, nitride or boride, mostly measured as liquid drops and then raised by 28% (the median by which the solid metals' calculated surface energies exceed their liquids' measured surface tensions), were 1.3 J/m² too high on average, and their differences hardly beat predicting none (1.15 against 1.26 J/m²). The work functions of 41 faces, nearly all of elements, were 0.31 eV off, and 0.11 eV too low on average. Works between other compounds, and the distance, are unchecked. About a fifth of the library was added after this comparison: most of its magnets, ordered alloys and semimetals, every crystal of over 24 atoms, and those with Pr, Nd or a noble gas.", "properties": {"work of separation": {"bar": "missed, with an error in a change of 1.18 J/m², against a bar of 0.45 and 1.44 for predicting no change", "least_change_taken_as_resolved": "1.45 J/m²"}, "contact potential": {"bar": "missed, with an error in a change of 0.41 eV, against a bar of 0.30 and 0.82 for predicting no change", "least_change_taken_as_resolved": "0.45 eV"}}}, "warnings": ["Nothing tests how far the two crystals would react in time, or whether this interface could be grown. Other faces, endings or oxygen contents can give very different values."], "substrate": {"formula": "TiAl", "space_group": "P4/mmm", "lattice_lengths_A": [2.806, 2.806, 4.061], "face": "(110)", "cells_in_the_ending": 1, "outer_planes_before_relaxing": "TiAl, TiAl at 2.0 Å", "on_the_relaxed_bare_face": "each element's outermost atom lies at a depth of 0.0 Å for Al and 0.0 Å for Ti", "bare_work_function_eV": 4.2}, "film": {"formula": "Zr5Si3", "space_group": "P6_3/mcm", "lattice_lengths_A": [7.985, 7.985, 5.552], "face": "(10-10)", "cells_in_the_ending": 1, "outer_planes_before_relaxing": "Zr₂, Zr₂ at 0.5 Å, Si₂ at 0.9 Å, Si₂ at 2.5 Å", "on_the_relaxed_bare_face": "each element's outermost atom lies at a depth of 0.0 Å for Zr and 0.7 Å for Si", "note": "The lattice lengths are the unstrained crystal's, and the bare levels the strained film's.", "bare_work_function_eV": 3.84}, "fit": "3 cells of Zr₅Si₃(10-10) on 8 of TiAl(110), with [1-210] along [1-10], in 128.9 Å² and 192 atoms; the film is strained by −0.6% and −2.5% in the plane and +0.9% along its normal", "values": {"work_of_separation_J_per_m2": 3.28, "shortest_distance_across_A": 2.67, "contact_potential_eV": -0.36}, "standard_errors": {"work_of_separation_J_per_m2": 0.19, "contact_potential_eV": 0.3, "shortest_distance_across_A": 0.13}, "definitions": {"work_of_separation_J_per_m2": "The energy to part the interface into two relaxed slabs, with the film still strained.", "shortest_distance_across_A": "The shortest distance between an atom of the substrate and one of the film.", "contact_potential_eV": "The film's work function less the substrate's, on the bare faces that join.", "standard_errors": "Rough allowances for tied endings, a field in a slab, charge in r²SCAN's bands or a semimetal's gap on the k-mesh. They aren't statistical, and leave out the method's own error."}, "search": ["the learned potential PET-MAD, with D3's dispersion, relaxed 30 placings of 3 pairs of endings, and has a work of separation of 3.50 J/m² for this one", "TiAl ends, before relaxing and in one cell of its face, in TiAl, TiAl at 2.0 Å", "Zr₅Si₃ ends, before relaxing and in one cell of its face, in Zr₂, Zr₂ at 0.5 Å, Si₂ at 0.9 Å, Si₂ at 2.5 Å", "TiAl's (110) is (100) on the fcc-like axes that are often used for it"], "other_endings": ["in the same DFT with Zr₅Si₃ ending in Si₂, Zr₂ at 0.4 Å, Zr₂ at 0.9 Å, Zr₂Si₂ at 2.7 Å, which ranks 0.27 J/m² behind: contact potential +0.24 eV and work of separation 2.90 J/m², with a bare work function of 4.44 eV for Zr₅Si₃ and Si–Ti nearest across (its joined cell's furthest atom, of Ti, moved 0.29 Å)", "in the same DFT with Zr₅Si₃ ending in Zr₂Si₂, Zr₂ at 1.8 Å, Zr₂ at 2.3 Å, Si₂ at 2.7 Å, which ranks 0.45 J/m² behind: contact potential −0.49 eV and work of separation 2.82 J/m², with a bare work function of 3.71 eV for Zr₅Si₃ and Si–Ti nearest across (its joined cell's furthest atom, of Al, moved 0.93 Å)", "another pair of endings ties with the first, in this ranking or in the potential's alone, so its values could have come first"], "bonding": "shortest distance across 2.67 Å (Si–Ti, the film's atom first); contacts within 1.17 times their covalent radii and 0.7 Å of both atoms' shortest: Si–Ti 4.7 per nm² at 2.67–2.92 Å, Zr–Ti 15.5 per nm² at 2.70–3.37 Å, Zr–Al 15.5 per nm² at 2.78–3.45 Å", "structure": {"cell_A": [[7.937, 0.0, 0.0], [0.0, 16.245, 0.0], [0.0, 0.0, 38.4]], "symbols": "Ti Al Ti Al Ti Al Ti Al Ti Al Ti Al Ti Al Ti Al Ti Al Ti Al Ti Al Ti Al Ti Al Ti Al Ti Al Ti Al Ti Al Ti Al Ti Al Ti Al Ti Al Ti Al Ti Al Ti Al Ti Al Ti Al Ti Al Ti Al Ti Al Ti Al Ti Al Ti Al Ti Al Ti Al Ti Al Ti Al Ti Al Ti Al Ti Al Ti Al Ti Al Ti Al Ti Al Ti Al Ti Al Ti Al Ti Al Ti Al Zr Zr Si Si Zr Zr Zr Zr Si Si Si Si Zr Zr Zr Zr Zr Zr Si Si Zr Zr Zr Zr Si Si Si Si Zr Zr Zr Zr Zr Zr Si Si Zr Zr Zr Zr Si Si Si Si Zr Zr Zr Zr Zr Zr Si Si Zr Zr Zr Zr Si Si Si Si Zr Zr Zr Zr Zr Zr Si Si Zr Zr Zr Zr Si Si Si Si Zr Zr Zr Zr Zr Zr Si Si Zr Zr Zr Zr Si Si Si Si Zr Zr Zr Zr", "substrate_atoms": 96, "positions_from_the_learned_potential_A": [[1.98, 16.24, 7.2], [3.97, 2.03, 7.21], [0.0, 16.24, 9.17], [1.98, 2.03, 9.14], [1.98, 16.24, 11.14], [7.94, 2.03, 11.14], [0.0, 16.24, 13.07], [1.95, 2.05, 13.11], [1.83, 0.0, 15.08], [7.87, 2.05, 15.1], [7.92, 16.24, 17.4], [1.61, 2.21, 17.09], [1.98, 4.06, 7.2], [3.97, 6.09, 7.21], [0.0, 4.06, 9.17], [1.98, 6.09, 9.14], [1.98, 4.06, 11.14], [7.94, 6.09, 11.14], [7.92, 4.07, 13.11], [2.01, 6.07, 13.11], [1.98, 4.06, 15.09], [0.06, 6.1, 15.07], [0.0, 4.53, 17.32], [2.36, 5.92, 17.09], [1.98, 8.12, 7.2], [3.97, 10.15, 7.21], [0.0, 8.12, 9.17], [1.98, 10.15, 9.14], [1.98, 8.12, 11.14], [7.94, 10.15, 11.14], [0.05, 8.12, 13.09], [2.01, 10.17, 13.11], [2.14, 8.12, 15.08], [0.06, 10.14, 15.07], [0.55, 8.12, 16.99], [2.33, 10.32, 17.08], [1.98, 12.18, 7.2], [3.97, 14.21, 7.21], [0.0, 12.18, 9.17], [1.98, 14.21, 9.14], [1.98, 12.18, 11.14], [7.94, 14.21, 11.14], [7.92, 12.17, 13.11], [1.95, 14.2, 13.11], [1.98, 12.19, 15.09], [7.87, 14.2, 15.1], [0.0, 11.74, 17.31], [1.62, 14.04, 17.09], [5.95, 16.24, 7.2], [7.93, 2.03, 7.21], [3.97, 16.24, 9.17], [5.95, 2.03, 9.14], [5.95, 16.24, 11.14], [3.97, 2.03, 11.14], [3.92, 0.0, 13.09], [5.94, 2.04, 13.12], [5.92, 0.0, 14.99], [3.9, 2.02, 15.06], [3.41, 0.0, 16.99], [5.89, 1.82, 16.89], [5.95, 4.06, 7.2], [7.93, 6.09, 7.21], [3.97, 4.06, 9.17], [5.95, 6.09, 9.14], [5.95, 4.06, 11.14], [3.97, 6.09, 11.14], [3.98, 4.05, 13.11], [5.97, 6.08, 13.12], [5.95, 4.06, 15.19], [4.03, 6.08, 15.1], [3.96, 3.6, 17.32], [6.0, 6.3, 16.9], [5.95, 8.12, 7.2], [7.93, 10.15, 7.21], [3.97, 8.12, 9.17], [5.95, 10.15, 9.14], [5.95, 8.12, 11.14], [3.97, 10.15, 11.14], [3.97, 8.12, 13.07], [5.97, 10.16, 13.12], [5.98, 8.13, 14.99], [4.03, 10.17, 15.1], [3.98, 8.13, 17.39], [6.01, 9.96, 16.89], [5.95, 12.18, 7.2], [7.93, 14.21, 7.21], [3.97, 12.18, 9.17], [5.95, 14.21, 9.14], [5.95, 12.18, 11.14], [3.97, 14.21, 11.14], [3.99, 12.2, 13.11], [5.94, 14.21, 13.12], [5.95, 12.19, 15.18], [3.9, 14.23, 15.07], [3.97, 12.61, 17.3], [5.88, 14.42, 16.89], [0.11, 10.83, 31.18], [3.84, 8.13, 31.18], [2.85, 10.83, 31.19], [1.09, 8.13, 31.2], [4.93, 10.83, 29.52], [6.95, 8.13, 29.52], [1.97, 6.77, 28.91], [1.97, 9.48, 28.91], [4.4, 8.12, 28.56], [7.48, 10.83, 28.56], [3.53, 10.84, 27.0], [0.42, 8.13, 27.0], [5.94, 6.77, 26.62], [5.94, 9.48, 26.62], [2.98, 8.13, 26.07], [0.97, 10.83, 26.07], [3.96, 10.83, 24.3], [7.92, 8.12, 24.3], [6.82, 10.84, 24.3], [5.07, 8.13, 24.3], [0.94, 10.85, 22.53], [2.96, 8.12, 22.56], [5.94, 6.77, 21.96], [5.94, 9.48, 21.96], [0.41, 8.13, 21.63], [3.47, 10.84, 21.64], [7.45, 10.9, 19.97], [4.3, 8.12, 20.04], [1.87, 6.79, 19.68], [1.87, 9.47, 19.69], [6.84, 8.13, 19.09], [4.85, 10.76, 19.28], [0.11, 0.0, 31.18], [3.84, 13.54, 31.18], [2.85, 0.0, 31.19], [1.09, 13.54, 31.2], [4.93, 0.0, 29.52], [6.95, 13.54, 29.52], [1.97, 12.19, 28.91], [1.97, 14.89, 28.91], [4.4, 13.54, 28.56], [7.48, 0.0, 28.56], [3.53, 0.01, 27.0], [0.42, 13.54, 27.0], [5.94, 12.19, 26.62], [5.94, 14.9, 26.62], [2.98, 13.54, 26.07], [0.97, 0.0, 26.07], [3.96, 0.0, 24.3], [7.92, 13.54, 24.3], [6.82, 0.01, 24.3], [5.07, 13.54, 24.3], [0.99, 0.0, 22.56], [3.01, 13.53, 22.53], [5.94, 12.19, 22.0], [5.95, 14.89, 21.96], [0.48, 13.54, 21.64], [3.54, 0.01, 21.63], [7.58, 0.0, 20.04], [4.43, 13.47, 19.96], [1.98, 12.19, 19.62], [2.08, 14.91, 19.69], [7.03, 13.6, 19.27], [5.05, 0.01, 19.09], [0.11, 5.42, 31.18], [3.84, 2.71, 31.18], [2.85, 5.42, 31.19], [1.09, 2.71, 31.2], [4.93, 5.42, 29.52], [6.95, 2.71, 29.52], [1.97, 1.36, 28.91], [1.97, 4.06, 28.91], [4.4, 2.71, 28.56], [7.48, 5.42, 28.56], [3.53, 5.42, 27.0], [0.42, 2.71, 27.0], [5.94, 1.36, 26.62], [5.94, 4.07, 26.62], [2.98, 2.71, 26.07], [0.97, 5.42, 26.07], [3.96, 5.42, 24.3], [7.92, 2.71, 24.3], [6.82, 5.42, 24.3], [5.07, 2.71, 24.3], [0.94, 5.41, 22.53], [3.01, 2.72, 22.53], [5.95, 1.36, 21.96], [5.94, 4.06, 22.0], [0.48, 2.71, 21.64], [3.47, 5.42, 21.64], [7.45, 5.35, 19.97], [4.43, 2.78, 19.97], [2.08, 1.34, 19.69], [1.98, 4.07, 19.62], [7.03, 2.65, 19.27], [4.85, 5.48, 19.27]], "relaxed_positions_A": [[1.98, 16.24, 7.2], [3.97, 2.03, 7.21], [0.0, 16.24, 9.17], [1.98, 2.03, 9.14], [1.98, 16.24, 11.14], [7.94, 2.03, 11.14], [-0.0, 16.24, 13.08], [1.96, 2.05, 13.13], [1.83, 0.0, 15.11], [7.87, 2.04, 15.15], [7.91, 16.24, 17.46], [1.66, 2.17, 17.12], [1.98, 4.06, 7.2], [3.97, 6.09, 7.21], [0.0, 4.06, 9.17], [1.98, 6.09, 9.14], [1.98, 4.06, 11.14], [7.94, 6.09, 11.14], [7.92, 4.08, 13.12], [2.01, 6.07, 13.13], [1.98, 4.06, 15.12], [0.06, 6.1, 15.1], [0.01, 4.43, 17.32], [2.3, 5.95, 17.12], [1.98, 8.12, 7.2], [3.97, 10.15, 7.21], [0.0, 8.12, 9.17], [1.98, 10.15, 9.14], [1.98, 8.12, 11.14], [7.94, 10.15, 11.14], [0.04, 8.12, 13.11], [2.0, 10.17, 13.13], [2.13, 8.12, 15.11], [0.06, 10.15, 15.1], [0.51, 8.12, 17.03], [2.28, 10.29, 17.11], [1.98, 12.18, 7.2], [3.97, 14.21, 7.21], [0.0, 12.18, 9.17], [1.98, 14.21, 9.14], [1.98, 12.18, 11.14], [7.94, 14.21, 11.14], [7.92, 12.17, 13.11], [1.96, 14.19, 13.13], [1.98, 12.18, 15.12], [7.87, 14.2, 15.15], [0.0, 11.84, 17.31], [1.68, 14.07, 17.11], [5.95, 16.24, 7.2], [7.93, 2.03, 7.21], [3.97, 16.24, 9.17], [5.95, 2.03, 9.14], [5.95, 16.24, 11.14], [3.97, 2.03, 11.14], [3.93, 0.0, 13.11], [5.94, 2.03, 13.13], [5.95, -0.0, 15.02], [3.9, 2.03, 15.1], [3.45, 0.0, 17.02], [5.88, 1.84, 16.96], [5.95, 4.06, 7.2], [7.93, 6.09, 7.21], [3.97, 4.06, 9.17], [5.95, 6.09, 9.14], [5.95, 4.06, 11.14], [3.97, 6.09, 11.14], [3.98, 4.05, 13.12], [5.96, 6.09, 13.13], [5.95, 4.06, 15.17], [4.03, 6.08, 15.15], [3.96, 3.69, 17.32], [6.02, 6.28, 16.96], [5.95, 8.12, 7.2], [7.93, 10.15, 7.21], [3.97, 8.12, 9.17], [5.95, 10.15, 9.14], [5.95, 8.12, 11.14], [3.97, 10.15, 11.14], [3.97, 8.12, 13.08], [5.96, 10.16, 13.13], [5.96, 8.12, 15.02], [4.03, 10.17, 15.15], [3.99, 8.13, 17.46], [6.03, 9.97, 16.96], [5.95, 12.18, 7.2], [7.93, 14.21, 7.21], [3.97, 12.18, 9.17], [5.95, 14.21, 9.14], [5.95, 12.18, 11.14], [3.97, 14.21, 11.14], [3.98, 12.2, 13.11], [5.94, 14.21, 13.13], [5.95, 12.18, 15.16], [3.9, 14.22, 15.1], [3.96, 12.53, 17.3], [5.87, 14.4, 16.96], [0.12, 10.83, 31.26], [3.84, 8.13, 31.26], [2.86, 10.83, 31.28], [1.1, 8.13, 31.28], [4.94, 10.83, 29.61], [6.96, 8.13, 29.61], [1.98, 6.77, 28.99], [1.98, 9.48, 28.99], [4.41, 8.12, 28.65], [7.49, 10.83, 28.65], [3.53, 10.83, 27.09], [0.43, 8.13, 27.09], [5.95, 6.77, 26.71], [5.95, 9.48, 26.71], [2.99, 8.13, 26.16], [0.97, 10.83, 26.16], [3.97, 10.83, 24.38], [7.93, 8.12, 24.38], [6.82, 10.83, 24.38], [5.07, 8.13, 24.38], [0.94, 10.84, 22.62], [2.95, 8.13, 22.65], [5.93, 6.77, 22.04], [5.93, 9.48, 22.04], [0.41, 8.13, 21.7], [3.46, 10.83, 21.71], [7.46, 10.88, 20.02], [4.31, 8.12, 20.11], [1.89, 6.8, 19.74], [1.89, 9.45, 19.74], [6.83, 8.12, 19.19], [4.85, 10.77, 19.36], [0.12, 0.0, 31.26], [3.84, 13.54, 31.26], [2.86, 0.0, 31.28], [1.1, 13.54, 31.28], [4.94, 0.0, 29.61], [6.96, 13.54, 29.61], [1.98, 12.18, 28.99], [1.98, 14.89, 28.99], [4.41, 13.54, 28.65], [7.49, 0.0, 28.65], [3.53, 0.0, 27.09], [0.43, 13.54, 27.09], [5.95, 12.19, 26.71], [5.95, 14.9, 26.71], [2.99, 13.54, 26.16], [0.97, 0.0, 26.16], [3.97, 0.0, 24.38], [7.93, 13.54, 24.38], [6.82, 0.0, 24.38], [5.07, 13.54, 24.38], [1.0, 0.0, 22.65], [3.01, 13.53, 22.62], [5.95, 12.19, 22.07], [5.96, 14.89, 22.04], [0.49, 13.54, 21.71], [3.55, 0.0, 21.7], [7.59, 0.0, 20.11], [4.44, 13.49, 20.02], [1.98, 12.19, 19.66], [2.07, 14.92, 19.74], [7.04, 13.6, 19.35], [5.06, 0.0, 19.19], [0.12, 5.42, 31.26], [3.84, 2.71, 31.26], [2.86, 5.42, 31.28], [1.1, 2.71, 31.28], [4.94, 5.42, 29.61], [6.96, 2.71, 29.61], [1.98, 1.35, 28.99], [1.98, 4.06, 28.99], [4.41, 2.71, 28.65], [7.49, 5.42, 28.65], [3.53, 5.42, 27.09], [0.43, 2.71, 27.09], [5.95, 1.36, 26.71], [5.95, 4.07, 26.71], [2.99, 2.71, 26.16], [0.97, 5.42, 26.16], [3.97, 5.42, 24.38], [7.93, 2.71, 24.38], [6.82, 5.42, 24.38], [5.07, 2.71, 24.38], [0.94, 5.41, 22.62], [3.01, 2.72, 22.62], [5.96, 1.36, 22.04], [5.95, 4.06, 22.07], [0.49, 2.71, 21.71], [3.46, 5.42, 21.71], [7.46, 5.37, 20.02], [4.44, 2.76, 20.02], [2.07, 1.33, 19.74], [1.98, 4.06, 19.66], [7.04, 2.65, 19.35], [4.85, 5.48, 19.35]], "largest_force_eV_per_A": 0.018}, "run_times": ["structure search with the learned potential PET-MAD and D3 (192 atoms): 457 s on 16 vCPUs (AMD EPYC).", "r²SCAN+rVV10 relaxation of a slab in our DFT code, 7 runs (96 to 192 atoms): 81 to 644 s each on 16 vCPUs (Intel Xeon).", "r²SCAN+rVV10 single point of a slab in our DFT code, 7 runs (96 to 192 atoms): 71 to 869 s each on 16 vCPUs (Intel Xeon)."]}